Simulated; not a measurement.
{"formula": "Ag5(PO4)F2", "space_group": "Amm2", "property": "Seebeck coefficient against doping and temperature", "of": {"carriers": "holes"}, "method": {"name": "Boltzmann equation at a constant relaxation time, on HSE06's bands with spin–orbit coupling, as our own script fitted them to its levels and r²SCAN's", "program": "The DFT code and BoltzTraP2 26.3.1", "known_error": "In our tests on 16 doped crystals with gaps under 1 eV in r²SCAN, it missed 66 measured coefficients by 20 μV/K in the median, and nine in ten by under 70."}, "notes": ["BoltzTraP2 interpolated the bands from 292 k-points that symmetry leaves distinct, and misses further points near the edges by about 1 meV.", "Each mass is that of one parabolic band with as many holes and the same conductivity or Seebeck coefficient.", "The values without an axis are for grains of all orientations side by side.", "While one sign of carrier conducts, the coefficient depends on how the relaxation time changes with energy, and not on its length. The second set of values has scattering in proportion to the density of states, which in doped crystals missed measurements by more, nearly always falling short, and sometimes had the wrong sign.", "The highest power factor is sought among the dopings of 10¹⁷ to 10²¹ per cm³ that give the coefficient the carriers' own sign, and leave the Fermi level within 0.5 eV of the gap.", "Doping only moves the Fermi level in the static crystal's bands, which is crude at 10²¹ per cm³. Phonon drag and polarons are left out, and whether the crystal can be so doped or so heated isn't calculated.", "The remaining notes are on the crystal's structure and ground state.", "r²SCAN puts Cu's and Ag's filled d levels too high, so such a compound's gap is typically 0.8 to 1.5 eV too narrow, and can close."], "caution": "Some of these results are doubtful; see the notes after them.", "values": {"net_doping_per_cm3": [1e+18, 1e+19, 1e+20, 1e+21], "seebeck_coefficient_microvolt_per_K": {"300 K": [669, 471, 273, 87], "600 K": [731, 532, 334, 139], "900 K": [760, 563, 365, 166]}, "seebeck_coefficient_with_scattering_by_density_of_states_microvolt_per_K": {"300 K": [658, 460, 263, 82], "600 K": [725, 527, 329, 138], "900 K": [728, 558, 360, 161]}, "seebeck_coefficient_by_axis_microvolt_per_K": {"a": {"300 K": [669, 471, 273, 88], "600 K": [730, 532, 334, 138], "900 K": [759, 562, 363, 163]}, "b": {"300 K": [696, 498, 300, 116], "600 K": [767, 568, 370, 171], "900 K": [790, 600, 401, 200]}, "c": {"300 K": [664, 465, 267, 79], "600 K": [722, 524, 326, 131], "900 K": [753, 558, 359, 162]}}, "conductivity_over_relaxation_time_1e18_per_ohm_m_s": {"300 K": [0.017, 0.17, 1.7, 17], "600 K": [0.017, 0.17, 1.7, 16], "900 K": [0.016, 0.16, 1.6, 15]}, "conductivity_over_relaxation_time_by_axis_1e18_per_ohm_m_s": {"a": {"300 K": [0.038, 0.38, 3.8, 37], "600 K": [0.037, 0.37, 3.7, 36], "900 K": [0.035, 0.35, 3.5, 34]}, "b": {"300 K": [0.0019, 0.019, 0.2, 2.5], "600 K": [0.0024, 0.024, 0.25, 2.8], "900 K": [0.0028, 0.028, 0.28, 3.0]}, "c": {"300 K": [0.012, 0.12, 1.2, 11], "600 K": [0.011, 0.11, 1.1, 9.8], "900 K": [0.0098, 0.098, 0.97, 9.2]}}, "undoped_seebeck_coefficient_microvolt_per_K": {"900 K": -465}, "undoped_seebeck_coefficient_with_scattering_by_density_of_states_microvolt_per_K": {"900 K": -814}, "undoped_seebeck_coefficient_by_axis_microvolt_per_K": {"a": {"900 K": -243}, "b": {"900 K": -780}, "c": {"900 K": -597}}, "undoped_conductivity_over_relaxation_time_1e18_per_ohm_m_s": {"900 K": 0.0012}, "undoped_conductivity_over_relaxation_time_by_axis_1e18_per_ohm_m_s": {"a": {"900 K": 0.0017}, "b": {"900 K": 0.00076}, "c": {"900 K": 0.001}}, "undoped_carriers_of_each_sign_per_cm3": {"900 K": 1.6e+16}, "fermi_level_below_the_valence_band_top_eV": {"300 K": [-0.15, -0.09, -0.02, 0.08], "600 K": [-0.33, -0.21, -0.09, 0.07], "900 K": [-0.53, -0.36, -0.17, 0.04]}, "conductivity_mass_in_electron_masses": {"300 K": [1.6, 1.6, 1.6, 1.7], "600 K": [1.7, 1.7, 1.7, 1.7], "900 K": [1.8, 1.8, 1.8, 1.8]}, "seebeck_mass_in_electron_masses": {"300 K": [3.9, 3.9, 3.8, 3.1], "600 K": [3.1, 3.1, 3.1, 2.7], "900 K": [2.7, 2.7, 2.6, 2.4]}, "highest_power_factor_over_relaxation_time_1e10_W_per_m_K2_s": {"300 K": 17, "600 K": 32, "900 K": 42}, "doping_at_that_power_factor_per_cm3": {"300 K": 4e+20, "600 K": 7e+20, "900 K": 9e+20}, "seebeck_coefficient_at_that_power_factor_microvolt_per_K": {"300 K": 166, "600 K": 170, "900 K": 179}, "gap_of_these_bands_eV": 1.47}, "structure": {"cell": {"a": 6.813, "b": 8.849, "c": 5.519}, "sites": [["Ag", "2a", 0, 0, 0], ["Ag", "8f", 0.2594, 0.1649, 0.3934], ["P", "2b", 0.5, 0, 0.8863], ["O", "4c", 0.3182, 0, 0.0546], ["O", "4e", 0.5, 0.1438, 0.7273], ["F", "4d", 0, 0.1886, 0.6669]], "relaxed_in": "r²SCAN", "starting_structure": "a calculated one, made by putting other elements into a structure from the Materials Project or the Crystallography Open Database and relaxing it with the learned potential PET-OMat"}, "ground_state": {"method": "r²SCAN", "program": "dft", "energy_above_hull_meV_per_atom": 22, "magnetic_order": "none"}, "notes_on_the_results": {"notes": ["The bands are r²SCAN's, corrected by a fit to HSE06's own levels at 40 k-points. Near the edges the fit misses a point that is left out of it by about 3 meV, on average.", "The bands have a gap of 1.47 eV, against a gap of 0.37 eV in r²SCAN with spin–orbit coupling.", "Within 0.3 eV of their top, the valence bands have maxima at the zone-boundary point k = (0.5, 0.5, 0.5) (one valley). Here k is in the reciprocal axes of the conventional cell. Valleys with a barrier of under 15 meV between them count as one.", "At 900 K and light doping, the undoped crystal's own electrons and holes shrink the second set's values, which then hang on the gap.", "The undoped values hang on the gap, and the coefficient above all on the assumption that electrons and holes have the same relaxation time. At 900 K they hold only for a perfect crystal, since a real one's defects can outnumber so few carriers. At 900 K the coefficient can be tens of μV/K off, since the sums count no state over 18 kT from the Fermi level. At 300 and 600 K the gap is too wide for the sums to give them.", "The remaining notes are on the crystal's structure and ground state.", "The crystal's relaxation moved far from the starting structure."]}, "run_times": {"this_property": ["r²SCAN+SOC single point with band energies, 7 runs (12 atoms, 128 k-points): from 13 s (bands at 10 k-points) to 42 s (bands at 71 k-points) on 16 vCPUs, summing to 3.0 min.", "Gaussian-process model of a hybrid's correction to the bands, 3 runs: 2 s each on 4 vCPUs (Intel Xeon), summing to 6 s.", "HSE06+SOC single point with band energies, 2 runs (12 atoms, 24 k-points, light settings): 91 s (bands at 12 k-points) and 2.5 min (bands at 18 k-points) on 16 vCPUs.", "BoltzTraP2, band interpolation and Boltzmann transport (12 atoms, 14 bands, 292 irreducible k-points): 7 s on 4 vCPUs (Intel Xeon).", "BoltzTraP2, band interpolation and search for valleys (12 atoms, 14 bands, 292 irreducible k-points): 2 s on 4 vCPUs (Intel Xeon).", "Together these used 1.9 vCPU-hours."]}}